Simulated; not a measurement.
{"material": "HfW₂ on GaAs(001)", "family": "metallic compounds on III–V and II–VI semiconductors", "design": {"semiconductor": "GaAs", "face": "(001)", "contact": "HfW2"}, "name": "HfW₂ on GaAs(001)", "semiconductor": "GaAs", "semiconductor_face": "(001)", "contact": "HfW2", "contact_structure": "relaxed from COD 1538989", "contact_space_group": "Fd-3m", "spin": "none, so any magnetic order is left out", "terminating_element": null, "segregated_element": null, "method": "Periodic cells of alternating semiconductor and contact, each with two interfaces and its own orientation of the contact, which takes the strain. The learned potential PET-MAD chose each cell's endings and arrangement. Our DFT code then relaxed all but the semiconductor's middle in r²SCAN (PAW, 480 eV). A barrier joins r²SCAN's Fermi level to the bulk's HSE06 band edges through the electrostatic potential in that middle, with spin–orbit coupling in the valence edge. It and the interface energy are means of the cell's two interfaces. The interface energy is against the bulk semiconductor and the strained contact, whose strain energy is the learned potential's, at the chemical potentials given, and against the pure element for any added atoms. A relaxation has settled once its forces are under 0.12 eV/Å and the next step promises under 0.03 eV, or once they are under 0.35 eV/Å and two steps have gained under 0.03 eV.", "check_against_measurements": {"summary": "This method failed its comparison with measurements on such contacts. Against 47 published barriers of cleanly laid contacts on III–V crystals, nearly all pure metals and two on an antimony-covered face, it was 0.30 eV off (root mean square), and 0.19 eV too low on average. The difference between two contacts on one crystal was 0.22 eV off, which is worse than the 0.17 eV of predicting none, though the difference between two semiconductors under one metal did beat that. These compounds, the ordered alloys and interface energies are unchecked. So these values are this method's, and aren't known to be a real contact's.", "properties": {}}, "notes": ["arsenic's chemical potential is against its layers as r²SCAN relaxed them, which lie much further apart than in grey arsenic", "every interface is clean and at 0 K; the search lets the outer 3 to 4 Å of each crystal mix, which for a reactive metal can take up most or all of the contact, as that may be only 11 Å thick", "the search is short and can miss the lowest arrangement, and the barriers have no image lowering or band bending", "the k-mesh is shifted to leave out the zone's centre, so states at a band's very edge aren't sampled; a negative barrier means that the Fermi level lies in the band, and its size is rough", "VASP supplied the band edges' small steps from the k-mesh to the true extrema, and the spin–orbit shift"], "caution": "Some of these results are doubtful; see the notes after them.", "electron_barrier_eV": 0.61, "hole_barrier_eV": 0.62, "hse06_band_gap_eV": 1.23, "interface_energy_J_per_m2": 0.46, "values_are": "means over the cells", "cells_without_a_result": 0, "barrier_standard_error_eV": 0.1, "barrier_standard_error_is": "from these cells' scatter", "chemical_potentials_against_the_elements_eV": {"Ga": -0.45, "As": -0.45, "Hf": -0.25, "W": -0.12}, "cells": [{"contact_face": "(111)", "contact_strains_percent": [5.7, 1.7], "area_angstrom2": 80.4, "formula": "As44Ga40Hf27W38", "electron_barrier_eV": 0.71, "hole_barrier_eV": 0.51, "interface_energy_J_per_m2": 0.47, "rough_electron_barriers_at_the_semiconductors_upper_and_lower_faces_from_the_field_in_its_middle_eV": [0.6, 0.82], "k_mesh": [6, 2, 1], "largest_force_eV_per_angstrom": 0.044, "relaxation_settled": true, "thickest_mixed_layer_angstrom": 2.3, "contact_atoms": 65, "contact_atoms_over_3.6_angstrom_from_the_semiconductors": 42, "structure_from_the_learned_potential": {"lattice_angstrom": [[4.01, 4.01, 0.0], [-12.029, 8.019, 0.0], [2.735, -4.792, 39.017]], "species": ["W", "W", "W", "W", "W", "W", "W", "W", "W", "Hf", "Hf", "Hf", "As", "W", "W", "Hf", "Hf", "Hf", "As", "As", "As", "As", "Ga", "Ga", "Hf", "Ga", "Ga", "Ga", "As", "As", "As", "As", "As", "Ga", "Ga", "Ga", "Ga", "Ga", "As", "As", "As", "As", "As", "Ga", "Ga", "Ga", "Ga", "Ga", "As", "As", "As", "As", "As", "Ga", "Ga", "Ga", "Ga", "Ga", "As", "As", "As", "As", "As", "Ga", "Ga", "Ga", "Ga", "Ga", "As", "As", "As", "As", "As", "Ga", "Ga", "Ga", "Ga", "Ga", "As", "As", "As", "As", "As", "Ga", "Ga", "Ga", "Ga", "Ga", "As", "As", "As", "As", "As", "Ga", "Ga", "Ga", "Hf", "Hf", "Ga", "As", "Ga", "As", "As", "As", "Hf", "Hf", "Hf", "W", "W", "W", "Hf", "Hf", "Hf", "W", "W", "W", "W", "W", "W", "W", "W", "W", "Hf", "Hf", "Hf", "W", "W", "W", "Hf", "Hf", "Hf", "W", "W", "W", "W", "W", "W", "W", "W", "W", "Hf", "Hf", "Hf", "W", "W", "W", "Hf", "Hf", "Hf"], "cartesian_positions_angstrom": [[-10.075, 9.044, -15.31], [1.295, 3.679, -15.259], [-8.061, 11.025, -15.246], [-6.82, 5.638, -15.188], [-4.078, 5.014, -15.167], [-4.793, 7.653, -15.161], [-1.362, 4.354, -15.161], [-3.369, 2.366, -15.162], [-9.473, 6.323, -15.167], [-0.738, 1.638, -13.741], [-7.474, 8.27, -13.701], [-1.996, 7.034, -13.618], [-10.538, 7.7, -13.173], [-5.352, 6.18, -13.052], [0.241, 4.785, -13.024], [2.358, 2.529, -12.807], [-2.884, 4.047, -12.668], [-4.357, 9.153, -12.612], [-0.015, 2.75, -11.352], [-3.577, 6.64, -11.307], [-7.728, 9.472, -11.214], [-0.305, 6.382, -11.139], [2.074, 5.053, -10.99], [-7.134, 7.038, -10.94], [-5.62, 4.638, -10.74], [-5.576, 10.008, -9.958], [-9.957, 9.999, -9.877], [-2.03, 6.019, -9.292], [-6.002, 7.919, -8.659], [-2.041, 3.754, -8.597], [2.049, 4.098, -8.644], [-10.017, 7.967, -8.553], [-6.013, 4.163, -8.191], [-0.029, 4.022, -7.192], [-7.981, 8.056, -7.166], [-12.022, 8.037, -7.132], [-4.124, 7.969, -7.029], [-3.88, 3.989, -6.979], [0.016, 2.025, -5.713], [-8.049, 6.038, -5.7], [-8.023, 10.033, -5.702], [0.012, 5.962, -5.658], [-4.006, 5.998, -5.613], [-6.015, 10.024, -4.253], [-2.005, 6.015, -4.253], [-6.015, 6.015, -4.253], [2.005, 2.005, -4.253], [-2.005, 2.005, -4.253], [-10.024, 8.019, -2.835], [-6.015, 4.01, -2.835], [-6.015, 8.019, -2.835], [2.005, 4.01, -2.835], [-2.005, 4.01, -2.835], [-4.01, 8.019, -1.418], [0.0, 4.01, -1.418], [-4.01, 4.01, -1.418], [-8.019, 8.019, -1.418], [0.0, 0.0, -1.418], [-8.019, 6.015, 0.0], [0.0, 6.015, 0.0], [-4.01, 6.015, 0.0], [-8.019, 10.024, 0.0], [0.0, 2.005, 0.0], [-2.005, 6.015, 1.418], [2.005, 2.005, 1.418], [-2.005, 2.005, 1.418], [-6.015, 6.015, 1.418], [-6.015, 10.024, 1.418], [-2.005, 8.019, 2.835], [2.005, 4.01, 2.835], [-2.005, 4.01, 2.835], [-6.015, 8.019, 2.835], [-10.024, 8.019, 2.835], [0.0, 4.01, 4.253], [-8.019, 8.019, 4.253], [0.0, 0.0, 4.253], [-4.01, 4.01, 4.253], [-4.01, 8.019, 4.253], [0.028, 6.018, 5.724], [-8.033, 10.03, 5.668], [-0.008, 2.026, 5.685], [-4.037, 5.985, 5.679], [-7.981, 6.012, 5.641], [-5.98, 9.957, 6.984], [1.992, 2.147, 7.096], [-2.038, 5.988, 7.082], [-6.03, 5.98, 7.13], [-1.956, 2.048, 7.192], [-10.152, 8.027, 8.262], [-2.195, 7.951, 8.531], [-5.79, 8.017, 8.533], [-1.904, 4.033, 8.639], [1.868, 4.079, 8.676], [-8.003, 8.018, 9.38], [-4.128, 3.743, 9.79], [-3.918, 7.814, 10.472], [0.099, 4.821, 10.569], [-10.575, 7.526, 10.79], [2.876, 4.329, 11.053], [-8.24, 6.3, 11.256], [-1.817, 2.922, 11.309], [-8.556, 9.682, 11.297], [-5.339, 5.62, 11.297], [-2.148, 5.715, 11.415], [0.742, 2.172, 12.605], [-4.497, 3.497, 12.702], [-6.023, 8.846, 12.712], [-3.73, 6.66, 13.048], [1.58, 5.226, 13.132], [-9.08, 7.929, 13.135], [-6.867, 5.701, 13.662], [-8.174, 11.119, 13.713], [-1.451, 4.41, 13.743], [-0.853, 1.725, 15.219], [-4.872, 7.742, 15.204], [1.148, 3.719, 15.232], [-2.172, 7.11, 15.213], [-10.227, 9.082, 15.24], [-4.169, 5.101, 15.216], [-7.562, 8.394, 15.227], [-3.518, 2.406, 15.257], [-9.573, 6.383, 15.245], [-8.226, 11.097, 16.868], [-6.882, 5.746, 16.842], [-1.53, 4.418, 16.872], [-5.999, 8.862, 17.37], [-4.65, 3.529, 17.377], [0.69, 2.185, 17.389], [-9.118, 7.979, 17.914], [-3.763, 6.645, 17.892], [1.582, 5.305, 17.93], [-6.45, 7.328, 19.507], [-1.106, 5.979, 19.529], [0.233, 0.641, 19.542], [-4.45, 9.329, 19.504], [-3.105, 3.976, 19.533], [2.24, 2.646, 19.542], [-7.124, 10.006, 19.53], [-5.775, 4.642, 19.509], [-0.432, 3.306, 19.54], [-9.134, 8.019, 21.144], [-3.781, 6.652, 21.133], [1.556, 5.316, 21.162], [-6.902, 5.792, 21.611], [-1.57, 4.413, 21.678], [-8.234, 11.133, 21.698], [-6.007, 8.913, 22.165], [-4.686, 3.529, 22.175], [0.669, 2.208, 22.224]]}, "structure_relaxed_in_r2scan": {"lattice_angstrom": [[4.01, 4.01, 0.0], [-12.029, 8.019, 0.0], [2.757, -4.765, 38.943]], "species": ["W", "W", "W", "W", "W", "W", "W", "W", "W", "Hf", "Hf", "Hf", "As", "W", "W", "Hf", "Hf", "Hf", "As", "As", "As", "As", "Ga", "Ga", "Hf", "Ga", "Ga", "Ga", "As", "As", "As", "As", "As", "Ga", "Ga", "Ga", "Ga", "Ga", "As", "As", "As", "As", "As", "Ga", "Ga", "Ga", "Ga", "Ga", "As", "As", "As", "As", "As", "Ga", "Ga", "Ga", "Ga", "Ga", "As", "As", "As", "As", "As", "Ga", "Ga", "Ga", "Ga", "Ga", "As", "As", "As", "As", "As", "Ga", "Ga", "Ga", "Ga", "Ga", "As", "As", "As", "As", "As", "Ga", "Ga", "Ga", "Ga", "Ga", "As", "As", "As", "As", "As", "Ga", "Ga", "Ga", "Hf", "Hf", "Ga", "As", "Ga", "As", "As", "As", "Hf", "Hf", "Hf", "W", "W", "W", "Hf", "Hf", "Hf", "W", "W", "W", "W", "W", "W", "W", "W", "W", "Hf", "Hf", "Hf", "W", "W", "W", "Hf", "Hf", "Hf", "W", "W", "W", "W", "W", "W", "W", "W", "W", "Hf", "Hf", "Hf", "W", "W", "W", "Hf", "Hf", "Hf"], "cartesian_positions_angstrom": [[-10.075, 9.028, -15.268], [1.272, 3.665, -15.232], [-8.075, 10.998, -15.214], [-6.819, 5.611, -15.172], [-4.111, 4.981, -15.175], [-4.804, 7.631, -15.133], [-1.385, 4.318, -15.166], [-3.396, 2.328, -15.154], [-9.464, 6.304, -15.153], [-0.762, 1.644, -13.742], [-7.499, 8.209, -13.691], [-2.009, 6.987, -13.632], [-10.514, 7.698, -13.112], [-5.299, 6.145, -13.031], [0.222, 4.718, -13.018], [2.332, 2.503, -12.787], [-2.93, 3.966, -12.703], [-4.358, 9.104, -12.598], [-0.049, 2.737, -11.286], [-3.634, 6.685, -11.225], [-7.702, 9.414, -11.216], [-0.361, 6.33, -11.184], [2.261, 4.84, -11.061], [-7.15, 7.012, -10.897], [-5.635, 4.559, -10.769], [-5.596, 10.051, -9.964], [-9.952, 10.027, -9.882], [-2.03, 6.035, -9.26], [-6.006, 7.961, -8.663], [-2.055, 3.769, -8.585], [2.031, 4.11, -8.631], [-10.021, 8.007, -8.541], [-5.987, 4.199, -8.182], [-0.046, 4.029, -7.178], [-7.975, 8.075, -7.16], [-12.04, 8.047, -7.134], [-4.11, 7.984, -7.041], [-3.871, 4.006, -6.959], [0.016, 2.029, -5.702], [-8.046, 6.048, -5.696], [-8.023, 10.049, -5.693], [0.01, 5.971, -5.648], [-4.007, 6.022, -5.606], [-6.015, 10.024, -4.253], [-2.005, 6.015, -4.253], [-6.015, 6.015, -4.253], [2.005, 2.005, -4.253], [-2.005, 2.005, -4.253], [-10.024, 8.019, -2.835], [-6.015, 4.01, -2.835], [-6.015, 8.019, -2.835], [2.005, 4.01, -2.835], [-2.005, 4.01, -2.835], [-4.01, 8.019, -1.418], [0.0, 4.01, -1.418], [-4.01, 4.01, -1.418], [-8.019, 8.019, -1.418], [0.0, 0.0, -1.418], [-8.019, 6.015, 0.0], [0.0, 6.015, 0.0], [-4.01, 6.015, 0.0], [-8.019, 10.024, 0.0], [0.0, 2.005, 0.0], [-2.005, 6.015, 1.418], [2.005, 2.005, 1.418], [-2.005, 2.005, 1.418], [-6.015, 6.015, 1.418], [-6.015, 10.024, 1.418], [-2.005, 8.019, 2.835], [2.005, 4.01, 2.835], [-2.005, 4.01, 2.835], [-6.015, 8.019, 2.835], [-10.024, 8.019, 2.835], [0.0, 4.01, 4.253], [-8.019, 8.019, 4.253], [0.0, 0.0, 4.253], [-4.01, 4.01, 4.253], [-4.01, 8.019, 4.253], [0.026, 6.014, 5.704], [-8.048, 10.034, 5.67], [-0.01, 2.02, 5.683], [-4.025, 5.98, 5.671], [-7.988, 6.014, 5.632], [-5.988, 10.008, 6.978], [1.984, 2.154, 7.117], [-2.021, 5.954, 7.086], [-6.028, 5.954, 7.095], [-1.97, 2.03, 7.186], [-10.147, 8.041, 8.3], [-2.191, 7.945, 8.496], [-5.844, 8.015, 8.453], [-1.935, 4.008, 8.65], [1.841, 4.078, 8.689], [-7.999, 7.977, 9.429], [-4.17, 3.784, 9.833], [-4.05, 7.768, 10.267], [0.094, 4.869, 10.587], [-10.592, 7.498, 10.836], [2.903, 4.385, 11.044], [-8.248, 6.22, 11.254], [-1.778, 2.945, 11.31], [-8.408, 9.674, 11.322], [-5.387, 5.706, 11.308], [-2.197, 5.752, 11.398], [0.739, 2.174, 12.702], [-4.524, 3.523, 12.728], [-6.0, 8.867, 12.769], [-3.72, 6.702, 13.083], [1.603, 5.273, 13.132], [-9.021, 7.95, 13.13], [-6.85, 5.729, 13.733], [-8.15, 11.142, 13.757], [-1.424, 4.439, 13.744], [-0.85, 1.723, 15.221], [-4.844, 7.756, 15.256], [1.168, 3.728, 15.26], [-2.184, 7.12, 15.234], [-10.199, 9.091, 15.256], [-4.157, 5.097, 15.241], [-7.538, 8.417, 15.248], [-3.513, 2.414, 15.271], [-9.558, 6.414, 15.268], [-8.223, 11.108, 16.858], [-6.875, 5.763, 16.844], [-1.525, 4.416, 16.85], [-5.983, 8.878, 17.378], [-4.646, 3.531, 17.376], [0.689, 2.189, 17.383], [-9.114, 7.989, 17.903], [-3.758, 6.649, 17.894], [1.584, 5.307, 17.906], [-6.434, 7.333, 19.482], [-1.096, 5.982, 19.501], [0.238, 0.643, 19.512], [-4.43, 9.339, 19.49], [-3.09, 3.975, 19.505], [2.242, 2.645, 19.515], [-7.114, 10.009, 19.503], [-5.764, 4.645, 19.487], [-0.427, 3.309, 19.512], [-9.118, 8.013, 21.104], [-3.763, 6.664, 21.102], [1.565, 5.319, 21.124], [-6.882, 5.799, 21.585], [-1.562, 4.418, 21.638], [-8.231, 11.128, 21.643], [-5.987, 8.907, 22.138], [-4.66, 3.536, 22.152], [0.674, 2.193, 22.19]]}}, {"contact_face": "(311)", "contact_strains_percent": [5.7, -4.4], "area_angstrom2": 48.2, "formula": "As26Ga24Hf15W18", "electron_barrier_eV": 0.51, "hole_barrier_eV": 0.72, "interface_energy_J_per_m2": 0.46, "rough_electron_barriers_at_the_semiconductors_upper_and_lower_faces_from_the_field_in_its_middle_eV": [0.4, 0.61], "k_mesh": [6, 4, 1], "largest_force_eV_per_angstrom": 0.047, "relaxation_settled": true, "thickest_mixed_layer_angstrom": 2.2, "contact_atoms": 33, "contact_atoms_over_3.6_angstrom_from_the_semiconductors": 15, "structure_from_the_learned_potential": {"lattice_angstrom": [[4.01, 4.01, 0.0], [-8.019, 4.01, 0.0], [4.086, -0.855, 35.911]], "species": ["Hf", "W", "W", "W", "Hf", "W", "Hf", "As", "W", "Hf", "Hf", "As", "Hf", "Ga", "Ga", "Ga", "As", "As", "As", "Ga", "Ga", "Ga", "As", "As", "As", "Ga", "Ga", "Ga", "As", "As", "As", "Ga", "Ga", "Ga", "As", "As", "As", "Ga", "Ga", "Ga", "As", "As", "As", "Ga", "Ga", "Ga", "As", "As", "As", "Ga", "Ga", "Ga", "As", "As", "As", "Ga", "Ga", "Ga", "Hf", "Hf", "As", "As", "As", "Hf", "W", "Hf", "W", "W", "W", "Hf", "W", "Hf", "W", "W", "W", "Hf", "W", "Hf", "W", "W", "W", "Hf", "W"], "cartesian_positions_angstrom": [[2.134, 2.592, -15.095], [-4.948, 3.694, -14.771], [-2.958, 5.699, -14.767], [-0.953, 1.723, -14.736], [-0.084, 4.796, -14.494], [-7.323, 4.073, -13.642], [-2.682, 3.274, -12.82], [2.328, 4.22, -12.744], [-1.76, 6.455, -12.482], [-4.779, 5.44, -12.383], [0.245, 2.429, -12.175], [-0.124, 4.98, -11.394], [-7.651, 3.849, -10.538], [-2.824, 5.149, -10.449], [-1.709, 2.04, -10.143], [-5.853, 5.963, -9.884], [2.123, 4.041, -8.588], [-6.011, 3.866, -8.484], [-2.038, 3.886, -8.525], [0.016, 4.056, -7.16], [-3.994, 3.965, -7.078], [-7.985, 4.036, -7.033], [-4.016, 5.999, -5.683], [0.007, 2.059, -5.694], [-4.006, 1.987, -5.666], [-2.005, 2.005, -4.253], [-2.005, 6.015, -4.253], [-6.015, 6.015, -4.253], [-2.005, 4.01, -2.835], [-6.015, 4.01, -2.835], [2.005, 4.01, -2.835], [0.0, 0.0, -1.418], [0.0, 4.01, -1.418], [-4.01, 4.01, -1.418], [0.0, 2.005, 0.0], [0.0, 6.015, 0.0], [-4.01, 6.015, 0.0], [-2.005, 6.015, 1.418], [2.005, 2.005, 1.418], [-2.005, 2.005, 1.418], [-6.015, 4.01, 2.835], [2.005, 4.01, 2.835], [-2.005, 4.01, 2.835], [0.0, 4.01, 4.253], [-4.01, 4.01, 4.253], [0.0, 0.0, 4.253], [0.002, 6.028, 5.69], [-3.951, 6.008, 5.697], [-0.03, 1.999, 5.664], [-6.014, 5.893, 6.987], [-2.017, 2.11, 7.107], [-1.946, 6.084, 7.166], [1.79, 3.905, 8.369], [-6.03, 4.07, 8.648], [-1.99, 4.116, 8.763], [-4.229, 7.72, 9.801], [-1.865, 1.89, 9.957], [-4.156, 4.847, 10.163], [0.173, 3.86, 10.581], [-2.763, 6.786, 11.852], [1.717, 2.2, 12.093], [-0.024, 5.919, 12.289], [-1.864, 4.037, 12.379], [-1.066, 1.099, 12.432], [-4.382, 4.399, 12.97], [0.381, 3.636, 14.141], [-4.726, 6.711, 14.22], [-6.732, 4.698, 14.235], [-2.745, 2.709, 14.357], [-1.835, 5.819, 14.676], [-1.066, 1.051, 15.426], [-4.36, 4.339, 16.25], [0.562, 5.424, 16.604], [-3.446, 7.435, 16.567], [-1.439, 3.423, 16.604], [1.482, 2.505, 16.854], [-1.806, 5.794, 17.724], [-1.06, 1.032, 18.589], [-4.165, 6.154, 18.857], [-0.152, 4.132, 18.866], [-6.169, 4.142, 18.867], [-3.266, 3.242, 19.149], [1.501, 2.481, 20.021]]}, "structure_relaxed_in_r2scan": {"lattice_angstrom": [[4.01, 4.01, 0.0], [-8.019, 4.01, 0.0], [4.14, -0.845, 35.867]], "species": ["Hf", "W", "W", "W", "Hf", "W", "Hf", "As", "W", "Hf", "Hf", "As", "Hf", "Ga", "Ga", "Ga", "As", "As", "As", "Ga", "Ga", "Ga", "As", "As", "As", "Ga", "Ga", "Ga", "As", "As", "As", "Ga", "Ga", "Ga", "As", "As", "As", "Ga", "Ga", "Ga", "As", "As", "As", "Ga", "Ga", "Ga", "As", "As", "As", "Ga", "Ga", "Ga", "As", "As", "As", "Ga", "Ga", "Ga", "Hf", "Hf", "As", "As", "As", "Hf", "W", "Hf", "W", "W", "W", "Hf", "W", "Hf", "W", "W", "W", "Hf", "W", "Hf", "W", "W", "W", "Hf", "W"], "cartesian_positions_angstrom": [[2.105, 2.576, -15.089], [-4.98, 3.688, -14.755], [-2.985, 5.699, -14.771], [-0.989, 1.721, -14.722], [-0.101, 4.79, -14.508], [-7.327, 4.04, -13.588], [-2.714, 3.259, -12.83], [2.325, 4.201, -12.768], [-1.774, 6.376, -12.469], [-4.776, 5.438, -12.379], [0.277, 2.494, -12.15], [-0.056, 5.11, -11.308], [-7.661, 3.873, -10.578], [-2.797, 5.208, -10.364], [-1.71, 2.012, -10.152], [-5.89, 5.992, -9.848], [2.095, 4.056, -8.544], [-6.006, 3.846, -8.497], [-2.044, 3.853, -8.515], [-0.004, 4.052, -7.148], [-4.004, 3.961, -7.071], [-7.973, 4.048, -7.047], [-4.012, 6.004, -5.68], [0.008, 2.055, -5.675], [-4.011, 1.986, -5.651], [-2.005, 2.005, -4.253], [-2.005, 6.015, -4.253], [-6.015, 6.015, -4.253], [-2.005, 4.01, -2.835], [-6.015, 4.01, -2.835], [2.005, 4.01, -2.835], [0.0, 0.0, -1.418], [0.0, 4.01, -1.418], [-4.01, 4.01, -1.418], [0.0, 2.005, 0.0], [0.0, 6.015, 0.0], [-4.01, 6.015, 0.0], [-2.005, 6.015, 1.418], [2.005, 2.005, 1.418], [-2.005, 2.005, 1.418], [-6.015, 4.01, 2.835], [2.005, 4.01, 2.835], [-2.005, 4.01, 2.835], [0.0, 4.01, 4.253], [-4.01, 4.01, 4.253], [0.0, 0.0, 4.253], [-0.018, 6.025, 5.676], [-3.962, 6.005, 5.698], [-0.04, 2.002, 5.649], [-6.035, 5.892, 6.991], [-2.034, 2.094, 7.089], [-1.952, 6.064, 7.183], [1.781, 3.932, 8.34], [-6.048, 4.054, 8.635], [-2.035, 4.064, 8.762], [-4.251, 7.717, 9.791], [-1.825, 1.863, 10.038], [-4.203, 4.81, 10.195], [0.17, 3.884, 10.561], [-2.784, 6.81, 11.874], [1.674, 2.307, 12.1], [-0.045, 5.922, 12.245], [-1.834, 4.028, 12.346], [-1.007, 1.046, 12.445], [-4.352, 4.406, 12.971], [0.394, 3.657, 14.138], [-4.679, 6.708, 14.211], [-6.686, 4.701, 14.219], [-2.73, 2.716, 14.32], [-1.811, 5.843, 14.656], [-1.048, 1.06, 15.417], [-4.344, 4.344, 16.229], [0.585, 5.435, 16.573], [-3.416, 7.44, 16.544], [-1.418, 3.434, 16.572], [1.506, 2.508, 16.834], [-1.781, 5.798, 17.705], [-1.032, 1.04, 18.55], [-4.138, 6.15, 18.841], [-0.128, 4.136, 18.836], [-6.139, 4.142, 18.851], [-3.238, 3.238, 19.135], [1.519, 2.495, 19.966]]}}], "notes_on_the_results": {"notes": ["in cells 1 and 2 the two interfaces together are rich in the semiconductor's anions, as the search could choose among a face's endings and add atoms; a real contact with fewer to draw on could have another barrier", "the chemical potentials given are in the middle of the range that the two crystals allow; the search could add or remove atoms at those, as if from a reservoir, and the interface energy includes what that gained; had the two crystals been their only source, with pure elements left over, the same cells would give about 0.8 J/m², or less if those elements reacted in turn", "in all of its cells the two crystals have mixed, so the interface isn't abrupt: the barrier there is that of the mixed layer found, and not of the contact's own crystal and face, and the interface energy includes the heat of that reaction, as far as this thin cell and short search let it go", "the calculated gap is 0.2 to 0.4 eV narrower than the measured one"]}, "run_times": ["structure search with the learned potential PET-MAD, 3 runs (83 to 149 atoms): 562 to 785 s each on 16 vCPUs (AMD EPYC).", "r²SCAN relaxation in our DFT code, 2 runs (83 to 149 atoms): 209 to 397 s each on 16 vCPUs (Intel Xeon).", "r²SCAN single point in our DFT code (149 atoms): 325 s on 60 vCPUs (AMD EPYC).", "r²SCAN single point in our DFT code (83 atoms): 154 s on 16 vCPUs (AMD EPYC)."]}